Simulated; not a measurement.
{"formula": "Pd9Al2Sn", "space_group": "P4/mmm", "property": "plasma frequency and Fermi velocity", "method": {"name": "r²SCAN", "program": "The DFT code and BoltzTraP2 26.3.1", "known_error": "In our tests on 28 metals, its plasma frequencies missed the measured ones by 13% in the median and were mostly too high, most of all in the magnets Fe and FeSn, at 1.7 and 2.6 times the measured."}, "notes": ["BoltzTraP2 interpolated the bands from 760 irreducible k-points. The sums over the Fermi surface are at 300 K, without spin–orbit coupling. The plasma frequency is Drude's, unscreened. All electrons are taken to have one mean free path λ, which isn't calculated. Correlations that make electrons heavier are left out."], "structure": {"cell": {"a": 3.927, "c": 11.688}, "sites": [["Pd", "1a", 0, 0, 0], ["Pd", "2e", 0, 0.5, 0.5], ["Pd", "2g", 0, 0, 0.3377], ["Pd", "4i", 0, 0.5, 0.1759], ["Al", "2h", 0.5, 0.5, 0.3382], ["Sn", "1c", 0.5, 0.5, 0]], "relaxed_in": "r²SCAN", "starting_structure": "a calculated one from the Alexandria database"}, "values": {"plasma_frequency_eV": 4.1, "rms_fermi_velocity_1e5_m_per_s": 3.64, "resistivity_times_mean_free_path_1e-16_ohm_m2": 12.4, "lowest_plasma_frequency_eV": 3.82, "highest_plasma_frequency_eV": 4.23, "resistivity_times_mean_free_path_along_best_axis_1e-16_ohm_m2": 12.2, "resistivity_times_mean_free_path_along_worst_axis_1e-16_ohm_m2": 13.0}, "ground_state": {"method": "r²SCAN", "program": "dft", "energy_above_hull_meV_per_atom": 40, "magnetic_order": "none"}, "notes_on_the_results": {"notes": ["The plasma frequency is 4.23 eV in the ab plane and 3.82 along c, with a root mean square of 4.10. On their own k-mesh, these sums have 0.73 states per eV and atom at the Fermi level.", "The resistivity times λ is 12.2 × 10⁻¹⁶ Ω m² in the ab plane and 13.0 along c, with a harmonic mean of 12.4."]}, "run_times": {"this_property": ["r²SCAN single point with band energies (12 atoms, 256 k-points, bands at 56 k-points): 24 s on 4 vCPUs (AMD EPYC).", "r²SCAN single point with band energies, 6 runs (12 atoms, 256 k-points): from 12 s (bands at 126 k-points) to 23 s (bands at 320 k-points) on 16 vCPUs (AMD EPYC), summing to 1.8 min.", "BoltzTraP2, band interpolation and Boltzmann transport, 4 runs (12 atoms, 10 bands): from 4 s (56 irreducible k-points) to 9 s (760 irreducible k-points) on 4 vCPUs (Intel Xeon), summing to 22 s.", "Together these used 32 vCPU-minutes."]}}